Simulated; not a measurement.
{"formula": "Ni5In3Ge2", "space_group": "Cmcm", "property": "plasma frequency and Fermi velocity", "method": {"name": "r²SCAN", "program": "The DFT code and BoltzTraP2 26.3.1", "known_error": "In our tests on 28 metals, its plasma frequencies missed the measured ones by 13% in the median and were mostly too high, most of all in the magnets Fe and FeSn, at 1.7 and 2.6 times the measured."}, "notes": ["BoltzTraP2 interpolated the bands from 918 irreducible k-points. The sums over the Fermi surface are at 300 K, without spin–orbit coupling. The plasma frequency is Drude's, unscreened. All electrons are taken to have one mean free path λ, which isn't calculated. Correlations that make electrons heavier are left out."], "structure": {"cell": {"a": 3.961, "b": 12.555, "c": 11.818}, "sites": [["Ni", "4c", 0, 0.3395, 0.25], ["Ni", "8f", 0, 0.1572, 0.1435], ["Ni", "8f", 0, 0.4773, 0.6454], ["In", "4a", 0, 0, 0], ["In", "8f", 0, 0.3322, 0.0261], ["Ge", "4c", 0, 0.707, 0.25], ["Ge", "4c", 0, 0.9642, 0.25]], "relaxed_in": "r²SCAN", "starting_structure": "a calculated one from the Open Quantum Materials Database"}, "values": {"plasma_frequency_eV": 4.42, "rms_fermi_velocity_1e5_m_per_s": 5.31, "resistivity_times_mean_free_path_1e-16_ohm_m2": 14.1, "lowest_plasma_frequency_eV": 3.19, "highest_plasma_frequency_eV": 5.79, "resistivity_times_mean_free_path_along_best_axis_1e-16_ohm_m2": 9.21, "resistivity_times_mean_free_path_along_worst_axis_1e-16_ohm_m2": 24.9}, "ground_state": {"method": "r²SCAN", "program": "dft", "energy_above_hull_meV_per_atom": 54, "magnetic_order": "none"}, "notes_on_the_results": {"notes": ["The plasma frequency is 5.79 eV along a, 3.86 along b and 3.19 along c, with a root mean square of 4.42. On their own k-mesh, these sums have 0.39 states per eV and atom at the Fermi level.", "The resistivity times λ is 9.21 × 10⁻¹⁶ Ω m² along a, 15.7 along b and 24.9 along c, with a harmonic mean of 14.1."]}, "run_times": {"this_property": ["r²SCAN single point with band energies, 8 runs (20 atoms, 180 k-points): from 25 s (bands at 66 k-points) to 2.0 min (bands at 320 k-points) on 16 vCPUs (Intel Xeon), summing to 9.8 min.", "BoltzTraP2, band interpolation and Boltzmann transport, 4 runs (20 atoms, 12 bands): from 5 s (147 irreducible k-points) to 9 s (918 irreducible k-points) on 4 vCPUs (AMD EPYC), summing to 27 s.", "Together these used 2.6 vCPU-hours."]}}